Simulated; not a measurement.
{"formula": "NdNi4Si", "space_group": "Cmmm", "property": "optical response and colour of a metal", "method": {"name": "r²SCAN", "program": "our DFT code", "known_error": "In our tests on 21 metals, its reflectance near 633 nm missed the measured one by 4 percentage points in the median, but by 19 to 28 in copper, TiN and AuAl₂, and in an earlier test by 38 in VN."}, "notes": ["The spectrum is that of independent particles, without local fields or spin–orbit coupling. The free electrons' damping isn't calculated, but taken as 0.1 eV. The transitions between bands are smeared by 0.1 eV, and their lifetimes, which would smooth peaks and dips, are left out.", "A reflectance is a flat surface's at normal incidence, and the colour is that of its mirror reflection in daylight. They and ε are means over polarisations. The film is free-standing and has that mean ε, and the sunlight is AM1.5G. The sphere is far smaller than the wavelength, and a value for a range is a mean over photon energy.", "The 4f electrons of Nd are held in the core, so every transition from or to them is missing.", "The lowest plasmon is taken as the first energy at which ε₁ rises through zero with an ε₂ under 2, or under 5 if that zero is sharp. The strongest peak of energy loss can lie far higher. Over 8 eV ε₁ often grazes zero, so the plasmon can be many eV wide, and another zero could have counted. Its energy hasn't been tested against measurement.", "The remaining notes are on the crystal's structure and ground state.", "Nd is calculated as trivalent, with its 4f electrons held in the core, so their moment and levels are left out. Its PAW file is pslibrary's, regenerated with an added f projector that was set by agreement with VASP."], "values": {"unscreened_plasma_energy_of_free_electrons_eV": 4.24, "least_unscreened_plasma_energy_over_polarisations_eV": 3.66, "polarisation_of_plasmon_and_onset": "along b", "lowest_plasmon_eV": 15.96, "interband_onset_eV": null, "reflectance_percent": {"450 nm": 53, "550 nm": 60, "633 nm": 63, "650 nm": 64}, "permittivity_at_633_nm": {"ε1": -8.0, "ε2": 17}, "interband_ε2": {"0.5 eV": 93, "0.75 eV": 63, "1 eV": 46, "1.25 eV": 36, "1.5 eV": 27, "2 eV": 17, "3 eV": 9.9, "5 eV": 6.4}, "plasmonic_quality_−ε1/ε2_at_633_nm": 0.46, "colour_CIELAB": {"L*": 82, "a*": 1, "b*": 6, "C*": 6}, "sunlight_absorbed_by_an_opaque_piece_percent": 35, "daylight_through_a_10_nm_film_percent": 27, "width_of_hyperbolic_range_eV": 0.0, "absorption_of_a_small_sphere_in_water_um2_per_um3": {"400 to 700 nm": 20, "700 to 1350 nm": 4.1}, "mean_interband_ε2_from_800_to_2500_nm": 50}, "structure": {"cell": {"a": 5.136, "b": 8.215, "c": 3.93}, "sites": [["Nd", "2a", 0, 0, 0], ["Ni", "4f", 0.25, 0.25, 0.5], ["Ni", "4i", 0, 0.3423, 0], ["Si", "2c", 0.5, 0, 0.5]], "relaxed_in": "r²SCAN", "starting_structure": "a calculated one from the Materials Project"}, "ground_state": {"method": "r²SCAN", "program": "our DFT code", "energy_above_hull_meV_per_atom": 0, "magnetic_order_without_4f_moments": "none"}, "notes_on_the_results": {"notes": ["The free electrons' plasma energy is 4.24 eV (3.7 along a, 4.8 along b and 4.2 along c). The plasmon is given for light polarised along b, where the crystal conducts best. With the transitions between bands, the lowest plasmon lies at 15.96 eV, where that polarisation's ε₁ rises through zero and ε₂, with the free electrons' part, is 0.82.", "For light polarised along b, the ε₂ of the transitions between bands is already over 1 at 0.3 eV, the lowest energy that is looked at, so no onset is given. A clear window, in which it stays under 1 just above the plasmon, is looked for only where the plasmon lies under 5 eV.", "At 633 nm, depending on the polarisation, it reflects 65% along a, 60% along b and 65% along c, a contrast of 5 points.", "The absorption of a small sphere of it in water has no strong, clear peak between 0.5 and 5 eV, but rises to 67 μm² per μm³ by 5 eV. The sphere's plasmon needs ε₁ near −3.5 and a small ε₂.", "From 4.47 eV to 8 eV, the highest that is looked at, ε₁ is negative for one polarisation and positive for another. But to count as hyperbolic it has to be larger in size than ε₂ in both, and no such range is 0.05 eV wide. Within that stretch it comes nearest at 6.93 eV, where ε is 1.9 + 6.0i along a, −1.7 + 5.4i along b and 0.76 + 4.8i along c."]}, "run_times": {"this_property": ["Our DFT code, r²SCAN single point with independent-particle optics (6 atoms, 756 k-points, 52 empty bands): 5.6 min on 4 vCPUs (AMD EPYC)."]}}